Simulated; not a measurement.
{"formula": "Sm2Si2O7", "space_group": "P-1", "property": "refractive index and optical absorption", "method": {"name": "r²SCAN by independent particles, moved to HSE06's gap, without excitons, local fields, phonons or spin–orbit coupling", "program": "our DFT code", "known_error": "We have no test with 4f electrons held in the core, and in our tests on 54 other crystals with direct gaps over 1.2 eV, it missed the refractive index measured below the gap by 3% on average."}, "notes": ["The 4f electrons of Sm are held in the core, so every transition from or to them is missing, and the real crystal can absorb light below these onsets.", "The onsets share the error of HSE06's gap. In our tests on 19 crystals other than halides to which it gave over 6 eV, HSE06 missed the measured gap, mostly an edge of absorption, by 0.65 eV on average, and was usually too narrow.", "The remaining notes are on the crystal's structure and ground state.", "Sm is calculated as trivalent, with its 4f electrons held in the core, so their moment and levels are left out. Its PAW file is pslibrary's, regenerated with an added f projector that was set by agreement with VASP.", "Sm's empty 4f level may really lie below the conduction band, and narrow the gap.", "The gap in r²SCAN is usually too narrow, unless a real 4f level lies inside it."], "structure": {"cell": {"a": 5.401, "b": 8.553, "c": 12.894, "alpha": 90.55, "beta": 91.38, "gamma": 92.45}, "sites": [["Sm", "2i", 0.2292, 0.3234, 0.268], ["Sm", "2i", 0.2366, 0.7963, 0.2362], ["Sm", "2i", 0.246, 0.9026, 0.9076], ["Sm", "2i", 0.2594, 0.3958, 0.5865], ["Si", "2i", 0.2098, 0.2554, 0.9808], ["Si", "2i", 0.2167, 0.0052, 0.6787], ["Si", "2i", 0.2895, 0.5027, 0.8201], ["Si", "2i", 0.2923, 0.7464, 0.5268], ["O", "2i", 0.0066, 0.088, 0.263], ["O", "2i", 0.0079, 0.8546, 0.0811], ["O", "2i", 0.0354, 0.6489, 0.5525], ["O", "2i", 0.0384, 0.4705, 0.7469], ["O", "2i", 0.1122, 0.2672, 0.0974], ["O", "2i", 0.1114, 0.1761, 0.6593], ["O", "2i", 0.2422, 0.4305, 0.9338], ["O", "2i", 0.2918, 0.9238, 0.5704], ["O", "2i", 0.365, 0.7407, 0.4066], ["O", "2i", 0.3814, 0.6848, 0.8206], ["O", "2i", 0.4536, 0.0121, 0.7595], ["O", "2i", 0.4565, 0.1562, 0.9687], ["O", "2i", 0.4881, 0.3577, 0.4192], ["O", "2i", 0.4893, 0.5826, 0.2392]], "relaxed_in": "r²SCAN", "starting_structure": "a calculated one from the Materials Project"}, "values": {"refractive_index_at_long_wavelengths": 1.74, "electronic_permittivity": 3.02, "refractive_index_at_589_nm": 1.76, "refractive_index_at_589_nm_by_polarisation": {"at 37° from c": 1.75, "at 50° from b": 1.76, "at 35° from a": 1.76}, "birefringence_at_long_wavelengths": 0.016, "birefringence_at_589_nm": 0.017, "abbe_number": 61, "onset_of_direct_absorption_at_1_per_μm_eV": 7.23, "onset_above_band_gap_eV": 0.34, "onset_of_direct_absorption_at_10_per_μm_eV": 7.64, "direct_absorption_at_589_nm_per_μm": 0, "efficiency_of_an_ideal_solar_cell_0.5_μm_thick_by_direct_absorption_percent": 0.0}, "measured": ["Measured on Sm2Si2O7 (phase not stated): refractive index 1.765 (at 589 nm, least principal value).", "Measured on Sm2Si2O7 (phase not stated): refractive index 1.775 (at 589 nm, greatest principal value)."], "ground_state": {"method": "r²SCAN", "program": "our DFT code", "energy_above_hull_meV_per_atom": 0, "magnetic_order_without_4f_moments": "none"}, "notes_on_the_results": {"notes": ["Every transition is moved up by 1.08 eV, which makes the least direct gap 6.97 eV, as in HSE06. The band gap in HSE06 is 6.89 eV, and without phonons nothing is absorbed between the two.", "The transition across r²SCAN's least direct gap, at Γ, is weak: its Kane energy 2|p|²/m is 0.34 eV, as a mean over polarisations. The first transition at that point whose mean Kane energy is 1 eV or more lies 0.67 eV higher.", "Some polarisation reaches 1 per μm at 7.12 eV, and at 7.27 eV all of them do, a spread of 0.15 eV. The first polarisation lies at 18° from a and the last at 43° from c, 87° apart.", "Up to 14 eV, the mean ε₂, smoothed by 0.1 eV, has a peak of 4.5 at 10.1 eV."]}, "run_times": {"this_property": ["Our DFT code, HSE06 single point with band energies (44 atoms, 12 k-points, bands at 8 k-points): 14 min on 16 vCPUs (AMD EPYC).", "Our DFT code, r²SCAN single point with independent-particle optics (44 atoms, 30 k-points, 321 bands, k·p interpolation between the k-points): 80 s on 16 vCPUs (AMD EPYC).", "Our DFT code, r²SCAN single point with independent-particle optics (44 atoms, 30 k-points, 1 k-point for the optics, 129 empty bands): 34 s on 16 vCPUs (AMD EPYC).", "Together these used 4.1 vCPU-hours."]}}